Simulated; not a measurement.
{"formula": "C10H14B2CdCl4N2O4", "space_group": "P-1", "property": "Seebeck coefficient against doping and temperature", "of": {"carriers": "holes"}, "method": {"name": "Boltzmann equation at a constant relaxation time, on HSE06's bands with spin–orbit coupling, as our own script fitted them to its levels and r²SCAN's", "program": "The DFT code and BoltzTraP2 26.3.1", "known_error": "In our only tests with gaps over 1 eV in r²SCAN, on three oxides and TiCoSb, whose gaps reach 2.2 eV, it fell short of all 14 measured coefficients, typically by a third. Our checks add no k-points between the lines that a note describes, so a value can occasionally be off by several times what they show, above all where many bands cross near an edge, as in a supercell."}, "notes": ["Each mass is that of one parabolic band with as many holes and the same conductivity or Seebeck coefficient.", "While one sign of carrier conducts, the coefficient depends on how the relaxation time changes with energy, and not on its length. The second set of values has scattering in proportion to the density of states, which in doped crystals missed measurements by more, nearly always falling short, and sometimes had the wrong sign.", "The highest power factor is sought among the dopings of 10¹⁷ to 10²¹ per cm³ that give the coefficient the carriers' own sign, and leave the Fermi level within 0.5 eV of the gap.", "Doping only moves the Fermi level in the static crystal's bands, which is crude at 10²¹ per cm³. Phonon drag and polarons are left out, and whether the crystal can be so doped or so heated isn't calculated.", "The remaining notes are on the crystal's structure and ground state.", "The gap in r²SCAN+rVV10 is typically 20 to 30% too narrow, by our tests."], "caution": "Some of these results are doubtful; see the notes after them.", "structure": {"cell": {"a": 3.756, "b": 7.839, "c": 14.106, "alpha": 84.73, "beta": 81.66, "gamma": 79.11}, "sites": [["N", "2i", 0.4742, 0.3855, 0.7794], ["H", "2i", 0.0525, 0.0433, 0.3113], ["H", "2i", 0.1099, 0.1098, 0.5451], ["H", "2i", 0.3062, 0.5107, 0.4519], ["H", "2i", 0.3257, 0.2248, 0.2034], ["H", "2i", 0.399, 0.2821, 0.8232], ["H", "2i", 0.4707, 0.5243, 0.897], ["H", "2i", 0.5124, 0.7512, 0.3394], ["Cd", "1a", 0, 0, 0], ["B", "2i", 0.1851, 0.1916, 0.409], ["C", "2i", 0.3037, 0.345, 0.3378], ["C", "2i", 0.3574, 0.4962, 0.3755], ["C", "2i", 0.3621, 0.3369, 0.2381], ["C", "2i", 0.4678, 0.6306, 0.3156], ["C", "2i", 0.4767, 0.4737, 0.1805], ["O", "2i", 0.0696, 0.0523, 0.3799], ["O", "2i", 0.198, 0.2047, 0.5034], ["Cl", "2i", 0.0953, 0.0449, 0.8088], ["Cl", "2i", 0.3858, 0.2373, 0.0027]], "relaxed_in": "r²SCAN+rVV10", "starting_structure": "a measured one from the Crystallography Open Database"}, "values": {"net_doping_per_cm3": [1e+18, 1e+19, 1e+20, 1e+21], "seebeck_coefficient_microvolt_per_K": {"300 K": [707, 509, 311, 116], "600 K": [750, 552, 353, 148], "900 K": [769, 571, 372, 168]}, "seebeck_coefficient_with_scattering_by_density_of_states_microvolt_per_K": {"300 K": [708, 510, 313, 131], "600 K": [758, 560, 361, 156], "900 K": [771, 573, 373, 167]}, "seebeck_coefficient_by_axis_microvolt_per_K": {"best conducting": {"300 K": [710, 512, 314, 118], "600 K": [752, 553, 354, 149], "900 K": [769, 570, 371, 167]}, "second": {"300 K": [637, 438, 238, 30], "600 K": [697, 499, 301, null], "900 K": [787, 589, 393, 226]}, "third": {"300 K": [null, null, null, null], "600 K": [null, null, null, null], "900 K": [null, null, null, null]}}, "conductivity_over_relaxation_time_1e18_per_ohm_m_s": {"300 K": [0.01, 0.1, 1.0, 10], "600 K": [0.0094, 0.094, 0.94, 8.9], "900 K": [0.0079, 0.079, 0.78, 7.2]}, "conductivity_over_relaxation_time_by_axis_1e18_per_ohm_m_s": {"best conducting": {"300 K": [0.03, 0.3, 3.0, 30], "600 K": [0.028, 0.28, 2.8, 26], "900 K": [0.023, 0.23, 2.3, 21]}, "second": {"300 K": [0.0013, 0.013, 0.12, 0.62], "600 K": [0.00068, 0.0068, 0.065, null], "900 K": [0.00051, 0.0051, 0.05, 0.43]}, "third": {"300 K": [null, null, null, null], "600 K": [null, null, null, null], "900 K": [null, null, null, null]}}, "fermi_level_below_the_valence_band_top_eV": {"300 K": [-0.16, -0.1, -0.04, 0.05], "600 K": [-0.36, -0.24, -0.12, 0.03], "900 K": [-0.57, -0.39, -0.21, -0.01]}, "conductivity_mass_in_electron_masses": {"300 K": [2.7, 2.7, 2.7, 2.8], "600 K": [3.0, 3.0, 3.0, 3.2], "900 K": [3.6, 3.6, 3.6, 3.9]}, "seebeck_mass_in_electron_masses": {"300 K": [5.2, 5.2, 5.2, 4.3], "600 K": [3.7, 3.6, 3.6, 3.0], "900 K": [2.8, 2.8, 2.8, 2.4]}, "highest_power_factor_over_relaxation_time_1e10_W_per_m_K2_s": {"300 K": 16, "600 K": 21, "900 K": 21}, "doping_at_that_power_factor_per_cm3": {"300 K": 5e+20, "600 K": 6e+20, "900 K": 7e+20}, "seebeck_coefficient_at_that_power_factor_microvolt_per_K": {"300 K": 171, "600 K": 190, "900 K": 196}, "gap_of_these_bands_eV": 3.57}, "ground_state": {"method": "r²SCAN+rVV10", "program": "dft", "energy_above_hull_meV_per_atom": 184, "magnetic_order": "none"}, "notes_on_the_results": {"notes": ["The bands are r²SCAN's, corrected by a fit to HSE06's own levels at 36 k-points. Near the edges the fit misses a point that is left out of it by about 2 meV, on average.", "The bands have a gap of 3.57 eV, against a gap of 2.65 eV in r²SCAN with spin–orbit coupling.", "The sums count the calculated bands' states within 1.2 eV of the band edges, with BoltzTraP2's limit on the Fermi function's argument (fd._FD_XMAX) set to 60. For the second set, our script finds the mean squared velocity at each energy in bins of 0.005 meV, on up to eight randomly shifted k-meshes.", "BoltzTraP2 interpolated the bands from 747 k-points that symmetry leaves distinct, and misses further points near the edges by about 1 meV. The crystal's lattice planes lie up to 13.9 Å apart, so each k-point near a band edge was put on a line of 16 across the zone, at right angles to those planes. As a check, the sums were repeated with lines of half as many, and with a Fourier series that is smoother from one line to the next, each time with other random shifts. That changes the given tables of Seebeck coefficients and conductivities by 5% or less, with a coefficient's size taken as at least 86 μV/K and at most 500. Any that it changes by over 5%, or doesn't give, is null, as is an axis's coefficient wherever its conductivity is. So is any mass or power factor that rests on one, or itself changes by over 10%, or whose best doping isn't settled. The values along an axis are null wherever it conducts under 2% as well as the best, since the fit's errors of a few meV can exceed the bands' own dispersion along it.", "The values without an axis are for grains of all orientations side by side. In so low a symmetry the axes are the conductivity's principal ones, which are found anew at each doping and temperature. It can conduct under 5% as well along the second and along the third as it does at best, so the coefficient there is of little use."]}, "run_times": {"this_property": ["r²SCAN single point, 2 runs (37 atoms): 8 s (24 k-points) and 15 s (108 k-points) on 16 vCPUs (AMD EPYC).", "r²SCAN single point with band energies, 3 runs (37 atoms, 24 k-points): from 8 s (bands at 15 k-points) to 13 s (bands at 94 k-points) on 16 vCPUs (AMD EPYC), summing to 30 s.", "r²SCAN+SOC single point with band energies, 5 runs (37 atoms, 24 k-points): from 13 s (bands at 4 k-points) to 48 s (bands at 6 k-points) on 16 vCPUs, summing to 3.2 min.", "Gaussian-process model of a hybrid's correction to the bands, 3 runs: 1 to 3 s each on 4 vCPUs (AMD EPYC), summing to 6 s.", "HSE06+SOC single point with band energies, 2 runs (37 atoms, 10 k-points, light settings): 3.2 min (bands at 12 k-points) and 4.1 min (bands at 18 k-points) on 32 vCPUs (Intel Xeon).", "r²SCAN+SOC single point with band energies, 6 runs (37 atoms, 24 k-points): from 57 s to 2.4 min (both of those: bands at 102 k-points) on 16 vCPUs (Intel Xeon), summing to 8.7 min.", "BoltzTraP2, band interpolation and Boltzmann transport, 3 runs (37 atoms, 12 bands): from 8 s (375 irreducible k-points) to 33 s (747 irreducible k-points) on 4 vCPUs (AMD EPYC), summing to 64 s.", "Together these used 7.4 vCPU-hours."]}}